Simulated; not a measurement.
{"formula": "As2O3", "space_group": "P2_1/c", "property": "Bader charges", "method": {"name": "r²SCAN+rVV10, with Bader's analysis of the density", "program": "our DFT code", "known_error": "In our tests on over 100 crystals, our DFT code's and VASP's mean charges of an element differed by 0.01 e in the median, and by about 0.3 e at most, in perchlorates, where our DFT code's match a calculation with all the electrons."}, "notes": ["A Bader charge is not an oxidation state: in a salt it's usually smaller, and in an alloy it also counts how the atoms share the space.", "Our own script averages the atoms' charges, and gives any maximum of the density on a bond between two like atoms of a non-metal or metalloid to those atoms.", "The remaining notes are on the crystal's structure and ground state.", "A crystal with this formula and space group has been made, but this one began from another, predicted structure, and needn't have the same arrangement of atoms.", "The gap in r²SCAN+rVV10 is typically 20 to 30% too narrow, by our tests."], "values": {"mean_charges_e": {"As": 1.81, "O": -1.21}, "mean_basin_volumes_Å3": {"As": 15.9, "O": 14.7}}, "structure": {"cell": {"a": 7.062, "b": 5.447, "c": 8.791, "beta": 116.1}, "sites": [["As", "4e", 0.0701, 0.2035, 0.1014], ["As", "4e", 0.431, 0.7097, 0.0447], ["O", "4e", 0.0677, 0.086, 0.9057], ["O", "4e", 0.1667, 0.6099, 0.9878], ["O", "4e", 0.4543, 0.5836, 0.8594]], "relaxed_in": "r²SCAN+rVV10", "starting_structure": "a calculated one from the Alexandria database"}, "ground_state": {"method": "r²SCAN+rVV10", "program": "our DFT code", "energy_above_hull_meV_per_atom": 102, "magnetic_order": "none"}, "notes_on_the_results": {"notes": ["The remaining notes are on the crystal's structure and ground state.", "The crystal lies 102 meV per atom above another structure of this formula, a measured one (COD 9009693) in space group P2_1/c too, whose strongest bonds, judged by their lengths, form layers."]}, "run_times": {"this_property": ["Our DFT code, r²SCAN+rVV10 single point with Bader charges (20 atoms, 144 k-points): 11 s on 16 vCPUs (AMD EPYC)."]}}